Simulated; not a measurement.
{"formula": "SrGdAgS3", "space_group": "C2/m", "property": "Mössbauer parameters", "of": {"nucleus": "155Gd"}, "method": {"name": "r²SCAN", "program": "dft", "known_error": "In our tests its isomer shifts missed 17 measured ones by 0.02 mm/s on average, of a range of 0.7."}, "notes": ["The parameters are for atoms at rest. Velocities are for the γ ray of 86.5 keV. The coupling is eQVzz, for the ground level's tabulated quadrupole moment Q of +1270 mb (Stone, IAEA, INDC(NDS)-0833, 2021).", "The isomer shift is against a source in SmPd₃, from the density at the nucleus by a straight line that is fitted to the measured shifts of 17 sites. Thirteen of those sites are in closely related silicides, and none is in an oxide. In our tests on three metals, Vzz was 0.4 to 1.6 times the measured one.", "Spin–orbit coupling is left out, which can move the gradients at and beside Gd. In our tests it moved some heavy elements' by next to nothing, and Bi's in Bi₂Se₃ by over half.", "The gradients are those of the magnetic state, whose order, uneven filling of the orbitals or slight distortion can give a site a gradient or an asymmetry that the structure's symmetry forbids.", "Where the asymmetry is near 1, the signs and Vzz's axis say little.", "The remaining notes are on the crystal's structure and ground state.", "The gap in r²SCAN is typically 20 to 30% too narrow, by our tests.", "r²SCAN can choose the wrong magnetic order, or give one to a crystal that really has none."], "structure": {"cell": {"a": 17.426, "b": 3.998, "c": 8.376, "beta": 103.72}, "sites": [["Ag", "4i", 0.021, 0, 0.7112], ["Sr", "4i", 0.3673, 0, 0.9294], ["Gd", "4i", 0.3356, 0, 0.4124], ["S", "2a", 0, 0, 0], ["S", "2d", 0, 0.5, 0.5], ["S", "4i", 0.172, 0, 0.3599], ["S", "4i", 0.1797, 0, 0.8221]], "relaxed_in": "r²SCAN", "starting_structure": "a calculated one from the Open Quantum Materials Database"}, "values": {"sites": {"Gd": {"isomer_shift_mm_per_s": 0.52, "quadrupole_coupling_mm_per_s": 0.76, "Vzz_1e21_V_per_m2": 1.72, "asymmetry": 0.82, "Vzz_axis": "at 58° to its shortest bond (to S)"}}}, "ground_state": {"method": "r²SCAN", "program": "dft", "energy_above_hull_meV_per_atom": 0, "magnetic_order": "antiferromagnetic"}, "notes_on_the_results": {"notes": ["No hyperfine field is given, since in our tests at Eu and Gd its contact part was 3 to 8 times the whole measured field."]}, "run_times": {"this_property": ["r²SCAN single point with electric field gradients (12 atoms, 160 k-points, spin-polarised): 62 s on 16 vCPUs (Intel Xeon)."]}}